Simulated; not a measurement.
{"formula": "MgIn8", "space_group": "I4/mmm", "property": "surface energy and work function", "of": {"face": "(1 0 0)", "termination": "half a plane of MgIn2, with 3 In at 1.64 Å beneath it as cut"}, "method": {"name": "r²SCAN on a slab", "program": "dft", "known_error": "In our r²SCAN tests, work functions were 0.2 eV too low on average and up to 0.7 (37 faces of 16 crystals), and five elements' mean surface energies within 21% of measurement; compounds' are untested."}, "notes": ["The surface stress is rough: in our test on one face of a metal, it went from 0.8 to 1.9 N/m with the mesh and the thickness.", "The cut leaves half of one plane on each side, and a face that ends in a whole plane can have very different values.", "The cut breaks 28.2 In–In (3.25 to 3.35 Å) and 10.8 Mg–In (3.27 Å) bonds per nm², for the two new faces together.", "The slab is bare and stoichiometric. A learned potential (PET-OMat) chose its cut and starting positions, from which r²SCAN relaxed it. A reconstruction may have been missed, and no other thickness was tried."], "values": {"surface_energy_J_per_m2": 0.43, "work_function_eV": 3.86, "tensile_surface_stress_averaged_over_directions_N_per_m": 0.7, "outer_atoms_move_out_from_slab_middle_A": {"Mg": -0.52, "In": -0.12}}, "structure": {"cell": {"a": 9.894, "c": 4.666}, "sites": [["Mg", "2a", 0, 0, 0], ["In", "8h", 0.3359, 0.3359, 0], ["In", "8i", 0.3305, 0, 0]], "relaxed_in": "r²SCAN", "starting_structure": "a calculated one from the Alexandria database", "slab": {"atoms": 54, "thickness_A": 14.8, "surface_cell": {"a": 9.33, "b": 9.89, "gamma": 90.0}}}, "ground_state": {"method": "r²SCAN", "program": "dft", "energy_above_hull_meV_per_atom": 24, "magnetic_order": "none"}, "notes_on_the_results": {"notes": ["Another cut of this face gives 0.42 J/m²."]}, "run_times": {"this_property": ["The learned potential PET-OMat, first guess at the structure, which DFT may not use (9 atoms): 11 s on 4 vCPUs (Intel Xeon).", "The learned potential PET-OMat, screening and relaxations of candidate slabs, 3 runs (at most 112 atoms): from 32 s (1 face) to 2.5 min (12 faces) on 16 vCPUs (AMD EPYC), summing to 4.1 min.", "r²SCAN relaxation in a fixed cell, 4 runs (cell with vacuum): from 29 s (27 atoms, 32 k-points, 4 steps) to 3.5 min (54 atoms, 16 k-points, 5 steps) on 16 vCPUs (Intel Xeon), summing to 5.7 min.", "r²SCAN single point, 7 runs: from 42 s (9 atoms, 1,440 k-points) to 2.2 min (54 atoms, 36 k-points, cell with vacuum) on 16 vCPUs (Intel Xeon), summing to 8.4 min.", "r²SCAN single point (9 atoms, 900 k-points): 51 s on 4 vCPUs (Intel Xeon).", "Together these used 4.9 vCPU-hours.", "These runs were for 4 cuts of its faces together."]}}